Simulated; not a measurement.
{"formula": "Zn2Ti3O8", "space_group": "C2/m", "property": "Seebeck coefficient against doping and temperature", "of": {"carriers": "electrons"}, "method": {"name": "Boltzmann equation at a constant relaxation time, on r²SCAN's bands with spin–orbit coupling", "program": "The DFT code and BoltzTraP2 26.3.1", "known_error": "In our only tests with gaps over 1 eV in r²SCAN, on three oxides and TiCoSb, whose gaps reach 2.2 eV, it fell short of all 14 measured coefficients, typically by a third."}, "notes": ["BoltzTraP2 interpolated the bands from 255 k-points that symmetry leaves distinct, and misses further points near the edges by about 1 meV.", "Each mass is that of one parabolic band with as many electrons and the same conductivity or Seebeck coefficient.", "The values without an axis are for grains of all orientations side by side. In so low a symmetry the axes are the conductivity's principal ones, which are found anew at each doping and temperature.", "While one sign of carrier conducts, the coefficient depends on how the relaxation time changes with energy, and not on its length. The second set of values has scattering in proportion to the density of states, which in doped crystals missed measurements by more, nearly always falling short, and sometimes had the wrong sign.", "Doping only moves the Fermi level in the static crystal's bands, which is crude at 10²¹ per cm³. Phonon drag and polarons are left out, and whether the crystal can be so doped or so heated isn't calculated.", "The remaining notes are on the crystal's structure and ground state.", "The gap in r²SCAN is typically 20 to 30% too narrow, by our tests."], "caution": "Some of these results are doubtful; see the notes after them.", "structure": {"cell": {"a": 11.448, "b": 5.997, "c": 5.074, "beta": 124.07}, "sites": [["Zn", "4i", 0.3157, 0, 0.7854], ["Ti", "2a", 0, 0, 0], ["Ti", "4h", 0, 0.2661, 0.5], ["O", "4i", 0.1112, 0, 0.4728], ["O", "4i", 0.3898, 0, 0.5052], ["O", "8j", 0.1062, 0.2319, 0.9551]], "relaxed_in": "r²SCAN", "starting_structure": "a calculated one from the Materials Project"}, "values": {"net_doping_per_cm3": [1e+18, 1e+19, 1e+20, 1e+21], "seebeck_coefficient_microvolt_per_K": {"300 K": [-570, -372, -188, -68], "600 K": [-676, -478, -285, -125], "900 K": [-741, -543, -347, -170]}, "seebeck_coefficient_with_scattering_by_density_of_states_microvolt_per_K": {"300 K": [-506, -310, -130, -16], "600 K": [-600, -402, -210, -52], "900 K": [-660, -462, -266, -90]}, "seebeck_coefficient_by_axis_microvolt_per_K": {"best conducting": {"300 K": [-576, -380, -195, -78], "600 K": [-691, -494, -301, -141], "900 K": [-757, -559, -363, -183]}, "second": {"300 K": [-564, -367, -182, -56], "600 K": [-659, -461, -267, -98], "900 K": [-713, -514, -318, -135]}, "third": {"300 K": [-558, -360, -174, -42], "600 K": [-652, -455, -261, -106], "900 K": [-736, -538, -344, -186]}}, "conductivity_over_relaxation_time_1e18_per_ohm_m_s": {"300 K": [0.017, 0.17, 1.6, 13], "600 K": [0.014, 0.14, 1.4, 12], "900 K": [0.012, 0.12, 1.1, 9.9]}, "conductivity_over_relaxation_time_by_axis_1e18_per_ohm_m_s": {"best conducting": {"300 K": [0.026, 0.26, 2.5, 22], "600 K": [0.023, 0.23, 2.3, 21], "900 K": [0.021, 0.21, 2.1, 19]}, "second": {"300 K": [0.019, 0.19, 1.8, 13], "600 K": [0.015, 0.15, 1.4, 11], "900 K": [0.011, 0.11, 1.1, 8.3]}, "third": {"300 K": [0.006, 0.06, 0.56, 3.3], "600 K": [0.0043, 0.043, 0.41, 2.8], "900 K": [0.0033, 0.033, 0.32, 2.6]}}, "fermi_level_above_the_conduction_band_bottom_eV": {"300 K": [-0.11, -0.04, 0.03, 0.16], "600 K": [-0.28, -0.16, -0.03, 0.14], "900 K": [-0.48, -0.3, -0.11, 0.1]}, "conductivity_mass_in_electron_masses": {"300 K": [1.7, 1.7, 1.7, 2.2], "600 K": [2.0, 2.0, 2.0, 2.4], "900 K": [2.4, 2.4, 2.5, 2.8]}, "seebeck_mass_in_electron_masses": {"300 K": [1.8, 1.8, 1.9, 2.3], "600 K": [2.1, 2.1, 2.1, 2.4], "900 K": [2.3, 2.3, 2.3, 2.4]}, "highest_power_factor_over_relaxation_time_1e10_W_per_m_K2_s": {"300 K": 6.3, "600 K": 18, "900 K": 29}, "doping_at_that_power_factor_per_cm3": {"300 K": 3e+20, "600 K": 8e+20, "900 K": 1e+21}, "seebeck_coefficient_at_that_power_factor_microvolt_per_K": {"300 K": -125, "600 K": -136, "900 K": -170}, "gap_of_these_bands_eV": 2.72}, "ground_state": {"method": "r²SCAN", "program": "dft", "energy_above_hull_meV_per_atom": 47, "magnetic_order": "none"}, "notes_on_the_results": {"notes": ["The bands have a gap of 2.72 eV, against a gap of 2.72 eV without spin–orbit coupling.", "Within 0.3 eV of their bottom, the conduction bands have minima at Γ (one valley).", "The highest power factor is sought among the dopings of 10¹⁷ to 10²¹ per cm³ that give the coefficient the carriers' own sign, and leave the Fermi level within 0.5 eV of the gap. At 900 K it is still rising at one of those limits.", "The remaining notes are on the crystal's structure and ground state.", "The crystal's relaxation moved far from the starting structure.", "The crystal lies 47 meV per atom above another structure of this formula, one from the Materials Project in space group P4_332."]}, "run_times": {"this_property": ["r²SCAN+SOC single point with band energies, 2 runs (13 atoms, 64 k-points): 16 s (bands at 84 k-points) and 35 s (bands at 211 k-points) on 16 vCPUs (AMD EPYC).", "BoltzTraP2, band interpolation and Boltzmann transport (13 atoms, 13 bands, 255 irreducible k-points): 7 s on 4 vCPUs (AMD EPYC).", "BoltzTraP2, band interpolation and search for valleys (13 atoms, 13 bands, 255 irreducible k-points): 3 s on 4 vCPUs (AMD EPYC).", "Together these used 14 vCPU-minutes."]}}